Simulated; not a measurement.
{"formula": "CuMgPtO4", "space_group": "Imma", "property": "lattice thermal conductivity", "of": {"temperature_K": 300}, "method": {"name": "harmonic phonons by finite displacements in r²SCAN", "program": "Our DFT code for the forces and phonopy 4.13 for the interpolation, with our own scripts for the force constants and sums", "known_error": "In our tests of r²SCAN, 11 of 136 crystals with a measured structure had an imaginary mode, and in 7 crystals whose lowest mode was at 20i to 73i cm⁻¹, VASP's lay within 9 cm⁻¹ of it."}, "notes": ["Its magnetic state has less symmetry than its space group, as has any distortion that comes with it, which can split modes, and where it makes two kinds of one named point, the softer is listed.", "The electrons are smeared by 0.15 eV, which weakens any anomaly that comes from the Fermi surface.", "The k-points can move a metal's low modes far: in our tests a denser mesh raised one by half in one metal, and made a large imaginary one real in another.", "The spectrum is that of this magnetic state, and weak moments that the real metal lacks could hide an instability.", "Wavevectors q are in the reciprocal axes of the conventional cell.", "The values leave out spin–orbit coupling.", "The remaining notes are on the crystal's structure and ground state.", "r²SCAN binds monovalent Cu in oxides too weakly against divalent Cu and the metal, by about 0.1 eV for each Cu atom in our test against measurement. So it makes Cu₂O unstable against CuO and Cu, though the real one is stable.", "The ground state's band edges weren't searched for again with spin–orbit coupling, so its gap with that may be too wide. The ground state's two gaps alone don't show whether spin–orbit coupling has inverted the bands.", "Without a U, r²SCAN can turn an insulating oxide or halide with moments into a metal.", "r²SCAN can give a metal moments that are too large, or that the real one lacks, and can choose the wrong order."], "caution": "The crystal's structure or ground state is in some doubt; see the notes after the results.", "values": {"conductivity_W_per_m_K": null}, "structure": {"cell": {"a": 5.967, "b": 5.962, "c": 8.702}, "sites": [["Cu", "4e", 0, 0.25, 0.6475], ["Mg", "4c", 0.25, 0.25, 0.25], ["Pt", "4a", 0, 0, 0], ["O", "8h", 0, 0.0127, 0.2312], ["O", "8i", 0.2305, 0.25, 0.0107]], "relaxed_in": "r²SCAN", "starting_structure": "a calculated one, made by putting other elements into a structure from the Materials Project or the Crystallography Open Database and relaxing it with the learned potential PET-OMat"}, "ground_state": {"method": "r²SCAN", "program": "our DFT code", "energy_above_hull_meV_per_atom": 72, "magnetic_order": "antiferromagnetic"}, "notes_on_the_results": {"notes": ["No conductivity was calculated, since the Boltzmann equation needs every phonon to be real.", "There are imaginary modes at 1 of the 6 wavevectors that were calculated. The lowest calculated mode is 19i cm⁻¹ at q = (1/2, 0, 1/2). It has 68% of its kinetic energy on Pt and 19% on O, and moves the atoms mostly along b. O moves furthest. So in r²SCAN the crystal would distort at 0 K, but that functional can invent such a mode in a magnetic metal. In our test it gave a stable ferromagnet (hcp Co) a mode of about 250i cm⁻¹ in two codes, where PBEsol has a real one at 266 cm⁻¹. The interpolation between the waves goes down to 35i cm⁻¹, which may be its own error.", "The remaining notes are on the crystal's structure and ground state.", "Started from a learned potential's guess instead, DFT relaxes the crystal into another form, with space group Imma and 10.74 Å³ per atom, which is 14 meV per atom lower, and which the energy above the hull doesn't count."]}, "run_times": {"this_property": ["Our DFT code, r²SCAN single point, 138 runs (spin-polarised): from 44 s (28 atoms, 192 k-points) to 20 min (56 atoms, 240 k-points) on 16 vCPUs (AMD EPYC), summing to 7.8 h.", "Our DFT code, r²SCAN single point, 36 runs (56 atoms, 240 k-points, spin-polarised): 4.2 to 7.4 min each on 32 vCPUs (AMD EPYC), summing to 3.2 h.", "phonopy, phonon spectrum and thermal properties from given force constants (14 atoms): 3 s on 4 vCPUs (AMD EPYC).", "phonopy, phonon density of states from given force constants (14 atoms): 2 s on 4 vCPUs (AMD EPYC).", "Together these used 225 vCPU-hours."]}}